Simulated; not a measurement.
{"formula": "C2H8AgN2O4Re", "space_group": "P-1", "property": "relaxed structure and formation energy", "method": {"name": "r²SCAN+rVV10", "program": "dft", "known_error": "On molecular and organic crystals with hydrogen in our tests, none with a Hubbard U, it put 14 formation energies 0.1 eV per atom below their measured enthalpies, and made volumes 5% too small, on average. Its competing phases and elements may have used one too. Put on one zero, their energies agreed within 0.13 meV per atom in nine of ten, but about one magnetic run in fifty ended in another state."}, "notes": ["The values with spin–orbit coupling rest on a further run, with no atom moved. All the others leave it out.", "The hull is built from a list of measured and predicted phases of these elements, in the same method. Most of those were relaxed by a learned potential and then loosely by DFT, which in a few left the potential's cell as it was.", "In our tests the cohesive energies of 22 transition metals missed by 0.4 eV per atom on average, and a compound carries its elements' errors in proportion.", "The formation energy leaves out zero-point energy, which matters with so much hydrogen, and in our tests those of compounds rich in N–H bonds lay 0.06 to 0.19 eV per atom below their measured enthalpies.", "An organic compound can lie far above the hull and still keep, since its bonds change only over high barriers.", "The groups are judged by their atoms' distances, and leave out bonds to metals.", "A label such as C1 counts that element's sites, in the structure's order.", "Our list of phases has no other structure of this formula, so none was compared.", "r²SCAN+rVV10 puts Cu's and Ag's filled d levels too high, so such a compound's gap is typically 0.6 to 1.1 eV too narrow, and can close."], "values": {"formation_energy_eV_per_atom": -0.651, "energy_above_hull_meV_per_atom": 121, "cohesive_energy_eV_per_atom": 4.33, "band_gap_eV": 2.86, "gap_is_direct": true, "least_direct_gap_eV": 2.86, "density_g_per_cm3": 3.84, "volume_Å3_per_atom": 10.05, "magnetic_order": "none", "formation_energy_with_spin_orbit_eV_per_atom": -0.647, "band_gap_with_spin_orbit_eV": 2.83, "least_direct_gap_with_spin_orbit_eV": 2.83, "covalent_groups_of_non_metals_per_formula_unit": {"C2H8N2": 1}, "dimensions_of_bonding": 2, "is_polar": false, "nearest_neighbours_Å": {"N–H": 1.02, "C–H": 1.09, "Re–O": 1.72, "Ag–N": 2.13}, "neighbours": {"Ag": "2 N at 2.13 and 2.14 Å (167° apart), 1 O at 2.82 Å and 1 Ag at 3.07 Å [AgN₂O, with angles of 87, 102 and 167°; 2 more O at 3.21 to 3.23 Å]", "Re": "4 O (1 at 1.72, 2 at 1.73 and 1 at 1.74 Å) [ReO₄ tetrahedron]", "C1 and C2": "2 H at 1.09 to 1.10 Å (108° apart), 1 N at 1.47 to 1.48 Å and 1 C at 1.51 to 1.52 Å (N–C–C 110°)", "O1": "1 Re at 1.73 Å and 1 Ag at 2.82 Å (Re–O–Ag 117°)", "O2, O3 and O4": "1 Re at 1.72 to 1.74 Å", "N1 and N2": "2 H at 1.02 Å (107 to 108° apart), 1 C at 1.47 to 1.48 Å and 1 Ag at 2.13 to 2.14 Å (C–N–Ag 115 to 117°)", "H1, H3, H5 and H6": "1 C at 1.09 to 1.10 Å", "H2, H4 and H8": "1 N at 1.02 Å, facing 1 O at 2.01 to 2.06 Å (N–H···O 139 to 155°)", "H7": "1 N at 1.02 Å, facing 1 O at 1.91 Å (N–H···O 154°)"}, "shortest_distances_of_other_pairs_Å": {"Ag–C": 3.05, "Ag–Re": 3.46}, "lowest_mixture_of_other_formulas": [{"formula": "(NH4)2CO3·H2O", "space_group": "Pnma", "share_of_atoms": 0.472, "formation_energy_eV_per_atom": -0.855, "structure_is_from": "OQMD"}, {"formula": "NH4CH2O2N", "space_group": "Ibam", "share_of_atoms": 0.306, "formation_energy_eV_per_atom": -0.731, "structure_is_from": "the Materials Project"}, {"formula": "ReO2", "space_group": "Pbcn", "share_of_atoms": 0.083, "formation_energy_eV_per_atom": -1.69, "structure_is_from": "the Materials Project"}, {"formula": "Ag", "share_of_atoms": 0.056}, {"formula": "Re2C", "space_group": "P6_3/mmc", "share_of_atoms": 0.042, "formation_energy_eV_per_atom": -0.104, "structure_is_from": "the Materials Project"}, {"formula": "C", "share_of_atoms": 0.042}], "energy_above_that_mixture_meV_per_atom": 121}, "measured": ["Measured at 100 K: a = 7.457 Å, b = 8.126 Å, c = 8.160 Å, α = 117.31°, β = 115.32° and γ = 93.11° (source paper unknown; COD 7711224). The relaxed volume is 4.1% smaller. In the measured cell, the relaxed fractional coordinates put every atom but H within 0.11 Å of its measured place, and every H within 0.26 Å. A measured place of H is often rough, above all where it was found with X-rays, which hardly see H and put it too near the atom that it is bonded to.", "Measured: volume 10.48 Å³/atom (100 K, diffraction)."], "structure": {"cell": {"a": 7.34, "b": 8.043, "c": 8.049, "alpha": 117.93, "beta": 115.11, "gamma": 92.67}, "sites": [["Ag", "2i", 0.1507, 0.1018, 0.246], ["Re", "2i", 0.2422, 0.6552, 0.9974], ["C", "2i", 0.0958, 0.9758, 0.5595], ["C", "2i", 0.4747, 0.5584, 0.5889], ["O", "2i", 0.0245, 0.3664, 0.1161], ["O", "2i", 0.2695, 0.4227, 0.8795], ["O", "2i", 0.3565, 0.7664, 0.2757], ["O", "2i", 0.3636, 0.8024, 0.9464], ["N", "2i", 0.1235, 0.0242, 0.7714], ["N", "2i", 0.4618, 0.2297, 0.3292], ["H", "2i", 0.0741, 0.818, 0.4612], ["H", "2i", 0.1711, 0.1744, 0.8718], ["H", "2i", 0.2372, 0.0592, 0.5838], ["H", "2i", 0.2412, 0.9756, 0.8411], ["H", "2i", 0.3045, 0.5038, 0.5236], ["H", "2i", 0.441, 0.4608, 0.2756], ["H", "2i", 0.4475, 0.7908, 0.5485], ["H", "2i", 0.4912, 0.1542, 0.2057]], "relaxed_in": "r²SCAN+rVV10", "before_relaxation": {"source": "a measured one from the Crystallography Open Database", "space_group": "P-1", "cell": {"a": 7.457, "b": 8.126, "c": 8.16, "alpha": 117.31, "beta": 115.32, "gamma": 93.11}, "sites": [["Ag", "2i", 0.1576, 0.1048, 0.2565], ["Re", "2i", 0.243, 0.6591, 0.9943], ["C", "2i", 0.0954, 0.9785, 0.562], ["C", "2i", 0.476, 0.5577, 0.5878], ["O", "2i", 0.0182, 0.3551, 0.1163], ["O", "2i", 0.2628, 0.4278, 0.8772], ["O", "2i", 0.3538, 0.7655, 0.2671], ["O", "2i", 0.3685, 0.8049, 0.9482], ["N", "2i", 0.1174, 0.0247, 0.7692], ["N", "2i", 0.4648, 0.2332, 0.3376], ["H", "2i", 0.085, 0.842, 0.487], ["H", "2i", 0.16, 0.158, 0.855], ["H", "2i", 0.226, 0.059, 0.592], ["H", "2i", 0.227, 0.976, 0.833], ["H", "2i", 0.343, 0.509, 0.548], ["H", "2i", 0.443, 0.455, 0.283], ["H", "2i", 0.469, 0.784, 0.563], ["H", "2i", 0.49, 0.175, 0.237]]}}, "notes_on_the_results": {"notes": ["DFT reaches this structure both by itself and after a learned potential has taken the relaxation's first steps. No distortion of lower symmetry was looked for, except any that an order of spins or orbitals brings, so the crystal may be unstable against one.", "Through its 1 O and 2 N, Ag shares a corner with 1 Re. Through its 4 O, Re shares a corner with 1 Ag. That count leaves out C.", "The strongest bonds, judged by their lengths, form layers and separate ReO₄ groups, and the shortest contact between those is O–H at 1.91 Å. Between atoms other than H it is Ag–O at 2.82 Å.", "The formation energy is relative to fcc Ag, hcp Re, graphite, O₂ molecules, N₂ molecules and H₂ molecules.", "The relaxed crystal is itself among the listed phases, and the Materials Project or the COD lists a sample in its space group.", "No moments survive from a start with parallel spins.", "The band gap is direct, at Γ."]}, "run_times": {"relaxation_and_ground_state": ["The learned potential PET-MAD, first guess at the structure, which DFT may not use (36 atoms): 24 s on 4 vCPUs (AMD EPYC).", "r²SCAN+rVV10 single point, 3 runs (36 atoms, 3×3×3 k-mesh): from 6 s to 10 s (spin-polarised) on 16 vCPUs (AMD EPYC), summing to 26 s.", "r²SCAN+rVV10 relaxation, 4 runs (36 atoms): from 9 s (3×3×3 k-mesh, 4 steps) to 47 s (120 k-points, 2 steps) on 16 vCPUs, summing to 97 s.", "r²SCAN+rVV10 single point with band energies, 2 runs (36 atoms, 3×3×3 k-mesh): 11 s (bands at 7 k-points) and 20 s (bands at 124 k-points) on 16 vCPUs (AMD EPYC).", "r²SCAN+rVV10+SOC single point with band energies (36 atoms, 3×3×3 k-mesh, bands at 14 k-points): 31 s on 16 vCPUs (AMD EPYC).", "Together these used 51 vCPU-minutes."]}}